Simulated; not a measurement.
{"formula": "Cs3RbPu2Br9", "space_group": "C2/m", "property": "magnetic ordering temperature, exchange couplings and magnons", "method": {"name": "r²SCAN linear response, with a classical Monte Carlo", "program": "The DFT code and UppASD 6.0.2", "known_error": "Our tests had too few crystals with such spins to give its error, but a weak ferromagnet's temperature can be over ten times too high."}, "notes": ["These values belong to the calculated collinear order, which may well not be the real one, and another order would have others.", "The spins are turned slightly, with all the electrons free to relax, and the energy is mapped on E = −Σ J e·e over pairs of unit vectors, so a positive J favours parallel spins.", "The response is on a k-mesh of 144 points, with 162 empty bands and a smearing of 0.1 eV.", "The response leaves out the U with which the crystal was relaxed.", "The Curie–Weiss temperature is much rougher than an ordering temperature, and can have the wrong sign where couplings compete.", "The remaining notes are on the crystal's structure and ground state.", "In our tests, r²SCAN+U put plutonium's dihalides, Pu₂Cl₅ and Pu₂Br₅ 40 to 110 meV per atom below mixtures of the metal and the trihalide. That is doubtful, since a study of the phase diagram of Pu and PuCl₃ found no lower chloride (Los Alamos report LADC-5728).", "The ground state's moments on plutonium are the spins alone, without the orbital moments that spin–orbit coupling brings. The real moments on plutonium, and their order, may be quite different, and in many such metals they vanish.", "An order of f orbitals can distort a crystal far more here than it really does.", "r²SCAN+U can choose the wrong magnetic order, or give one to a crystal that really has none."], "caution": "Some of these results are doubtful; see the notes after them.", "structure": {"cell": {"a": 14.226, "b": 8.256, "c": 11.494, "beta": 90.49}, "sites": [["Cs", "2a", 0, 0, 0], ["Cs", "4i", 0.33, 0, 0.7368], ["Rb", "2c", 0, 0, 0.5], ["Pu", "4i", 0.3347, 0, 0.1616], ["Br", "2b", 0, 0.5, 0], ["Br", "4e", 0.25, 0.25, 0], ["Br", "4i", 0.1675, 0, 0.2964], ["Br", "8j", 0.0764, 0.2396, 0.7158]], "relaxed_in": "r²SCAN+U (U = 1 eV on Pu)", "starting_structure": "a calculated one from the Alexandria database"}, "values": {"curie_temperature_K": null}, "ground_state": {"method": "r²SCAN+U", "program": "dft", "energy_above_hull_meV_per_atom": 15, "magnetic_order": "ferromagnetic", "kind_of_order_is_decided_in_this_method": false}, "notes_on_the_results": {"notes": ["Because of the f moments of Pu, none of the figures below is given as a value.", "An oxide or a halide without a gap is often a false metal, whose couplings can be far from the real crystal's.", "In this calculation it is a metal. Its spins are Pu 5.49 μB, with what they induce around them. Spin–orbit coupling is left out, and the functional describes the f moments of Pu badly, so what follows may be far from the truth.", "The chief couplings in meV, each with the first atom's number of such neighbours: Pu–Pu +0.77 (1 at 6.02 Å), +7.70 (2 at 6.04 Å), +0.08 (2 at 8.26 Å).", "All of one atom's couplings add up to: Pu +16.4 meV. The model fades them out between 7 and 14 Å, and each sum is of the faded ones, though the chief couplings are given whole.", "In the model this order is stable against every small turn, so no spiral, canting or other order lies lower.", "In a classical Monte Carlo (UppASD) it orders at 13 K, against 63 K in mean field. In one direction its order has next to no stiffness, since its layers or chains are hardly coupled or since couplings cancel, and a lone layer or chain of such spins never quite orders. So the Monte Carlo's figure is only an estimate: the temperature at which the order spreads across the finite sample that was simulated, or across one of its layers. Whether and where the real crystal orders would depend on its anisotropy and on quantum fluctuations, which are left out. The Curie–Weiss temperature is +63 K.", "Magnons, by UppASD's linear spin-wave theory without anisotropy: their band is 12 meV wide, and some spins twist almost freely, at least in one direction, so no stiffness is given for the long waves. The higher magnons would be broadened by the electrons' spin flips.", "The remaining notes are on the crystal's structure and ground state.", "The crystal's relaxation began in space group P-3m1 with 15 atoms in the primitive cell, and didn't keep that symmetry.", "The lowest calculated mixture of competing phases rests on the fitted energy of Pu, with which that metal's compounds can be off by 1 eV for each of its atoms. Alloys and other metal-rich compounds of Pu are left out in r²SCAN+U, and one of them might lower the mixture.", "The magnetic order is undecided, since the lowest states are too close to rank with confidence.", "The ground state's Fermi level lies about 0.2 eV above a gap of about 0.9 eV, with 1 electron between them for every 15 atoms, and about 0.1 eV below a gap of about 0.6 eV, with 1 hole between them for every 15 atoms.", "The crystal comes out as a metal with its U, which suits insulators: a U favours moments, and an order of charges or orbitals that would open a gap can be missed."]}, "run_times": {"this_property": ["r²SCAN single point (15 atoms, 24 k-points, spin-polarised, light settings): 1.9 min on 4 vCPUs (Intel Xeon).", "r²SCAN single point with exchange couplings (15 atoms, 144 k-points, spin-polarised): 16 min on 32 vCPUs (Intel Xeon).", "UppASD, classical Heisenberg Monte Carlo temperature scan with the model's ground state and spin waves (2 spins and 26 couplings per cell, supercells of some thousands of spins): 40 s on 16 vCPUs (AMD EPYC).", "Together these used 9.1 vCPU-hours."]}}